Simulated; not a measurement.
{"formula": "GeH3Cl", "space_group": "Cmc2_1", "property": "band gap", "method": {"name": "HSE06, without phonons or spin–orbit coupling, but for the values that name the coupling", "program": "dft", "known_error": "In our tests on crystals of molecules or rare-gas atoms, HSE06's gap was 2 to 4.6 eV narrower than our G₀W₀'s and 3.8 narrower than one measured band gap, though 0.3 above one edge of absorption."}, "notes": ["HSE06's band edges were sought on its k-mesh, at points where the ground state's bands lie at or near their edges, and where its own levels pointed to a narrower gap. So a place that symmetry doesn't fix is usually taken from those bands, and is only rough.", "Coordinates of k are in the reciprocal axes of the conventional cell."], "values": {"band_gap_eV": 5.97, "gap_type": "indirect", "valence_top_at": "zone-boundary point k = (1, 0, 0)", "conduction_bottom_at": "near k = (0, 0.39, 0)", "least_direct_gap_eV": 6.11, "least_direct_gap_at": "near k = (0, 0.4, 0)", "band_gap_with_spin_orbit_eV": 5.97}, "structure": {"cell": {"a": 6.935, "b": 5.477, "c": 8.215}, "sites": [["Ge", "4a", 0, 0.0574, 0], ["H", "4a", 0, 0.1857, 0.4123], ["H", "8b", 0.1834, 0.1149, 0.0923], ["Cl", "4a", 0, 0.3284, 0.8001]], "relaxed_in": "r²SCAN+rVV10", "starting_structure": "a calculated one from the Materials Project"}, "ground_state": {"method": "r²SCAN+rVV10", "program": "dft", "energy_above_hull_meV_per_atom": 46, "band_gap_eV": 5.09, "magnetic_order": "none"}, "notes_on_the_results": {"notes": ["Spin–orbit coupling doesn't change the gap in r²SCAN on this structure, and so is taken not to change HSE06's."]}, "run_times": {"this_property": ["HSE06 single point with band energies (10 atoms, 63 k-points, bands at 7 k-points): 15 s on 16 vCPUs (Intel Xeon).", "r²SCAN single point, 2 runs (10 atoms): 6 s (75 k-points) and 11 s (288 k-points) on 4 vCPUs (AMD EPYC).", "r²SCAN single point with band energies, 2 runs (10 atoms, 75 k-points): 7 s (bands at 12 k-points) and 13 s (bands at 92 k-points) on 4 vCPUs (AMD EPYC).", "r²SCAN+SOC single point with band energies (10 atoms, 75 k-points, with a search for the band edges over many further k-points): 10 s on 16 vCPUs (AMD EPYC).", "Together these used 9.1 vCPU-minutes.", "Of these, the runs added for a study of the band edges with spin–orbit coupling (methods run: r²SCAN, r²SCAN+SOC) used 5.1 vCPU-minutes.", "A calculation may also rest on runs that weren't added for it."]}}